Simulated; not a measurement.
{"formula": "PbS", "space_group": "Fm-3m", "property": "a dopant's or impurity's charge states, levels and formation energy", "of": {"defect": "P on Pb's site"}, "series": ["Guests on Pb's site in PbS (Fm-3m)", "P on Pb's site in different crystals"], "results": {"r²SCAN+rVV10": {"method": {"name": "r²SCAN+rVV10 supercell at one k-point, searched from several starting structures in PBEsol, corrected for its size, and set against HSE06's band edges, with the energies of the states that are stable or nearly so from a larger supercell of 128 atoms at four k-points", "program": "VASP 6.6.1 for the supercells and the alignment of the band edges, and our DFT code for the host's permittivities, gap in HSE06 and competing phases, with our own scripts for the search, the relaxations and the size correction", "known_error": "As it's run here, 16 levels of single donors were 0.12 eV from measured ones on average, or 39% of their mean depth. It gave no value for 4 more, which may be the harder ones. For impurities of all sorts it missed our pass mark in Ge, since it lacked over a fifth of the levels and it often mistook the change from one guest to another: 29 levels were 24% of the gap off on average, and mostly too high. The tests of the method as it's run here weren't blind: the calculation, and our rules for which values count, were refined after results on those cases had been seen, though nothing was fitted to them. With earlier builds and no larger supercell, a blind test missed our pass mark on 20 donors, whose depths were 0.15 eV from measured ones on average (75% of the mean depth). Formation energies were checked only for 8 interstitial 3d metals in Si, and were 0.43 eV (16%) from measured ones on average, and mostly too low.", "formation_energies": "They are VASP's, all lowered by 0.02 eV, which is our DFT code's difference from it on single points at a charge of +1, each with its own elements. That is because VASP's PAW files here are lighter."}, "values": {"host_band_gap_in_HSE06_eV": 0.8, "stable_charges": [1, 0], "transition_levels": [{"charges": "+1/0", "rests_on": "a hydrogen-like model with r²SCAN's band mass", "above_valence_band_eV": 0.8, "below_conduction_band_eV": 0.0, "kind": "shallow donor"}], "formation_energy_with_fermi_level_at_valence_band_top_eV": {"+1": 0.87, "0": 1.68, "-1": 2.83}, "formation_energy_with_fermi_level_in_mid_gap_eV": 1.28, "growth_for_these_energies": {"favours_the_defect": "most", "chemical_potentials_from_elements_at_0_K_eV": {"P": 0.0, "Pb": -0.63}, "in_equilibrium_with": ["elemental P", "solid Pb₂P₂S₆ from the Materials Project"]}}, "bader_charges": {"method": "Bader's partition of r²SCAN+rVV10's density in our DFT code, on VASP's structures and spins, in units of e. They are usually much smaller than formal charges.", "by_the_cell's_charge": {"+1": {"guest": 0.87, "atom_that_it_replaces": 1.06, "nearest_neighbours": [{"element": "S", "count": 3, "mean_charge": -0.88, "in_the_perfect_crystal": -1.06}]}}}, "second_code": {"method": "Our DFT code repeated the stable states in r²SCAN+rVV10 as single points on VASP's structures and spins, with its own PAW files and its own energies of the elements. It then searched each for a lower electronic state, with the spin free and the atoms held. The structures, the band edges, any change in a larger supercell and any hydrogen-like estimate are taken from the first calculation, so those aren't checked.", "formation_energy_from_the_elements_in_mid_gap": {"VASP_eV": 1.92, "dft_eV": 1.9, "difference_as_percent": -0.8}, "search_by_charge": {"+1": "It found no state more than 0.05 eV lower."}}}, "HSE06": {"method": {"name": "HSE06 supercell at one k-point, with the atoms relaxed from where r²SCAN+rVV10 left them after a search in PBEsol, and corrected for its size, with r²SCAN+rVV10's changes of energy in a larger supercell of 128 atoms at four k-points", "program": "Our DFT code, after the semilocal runs in VASP 6.6.1, with our own scripts for the search, the relaxations and the size correction", "known_error": "As it's run here, 19 levels of single donors were 0.10 eV from measured ones on average, or 32% of their mean depth. It gave no value for 1 more, which may be the harder ones. For impurities of all sorts it missed our pass mark in Ge, since it lacked over a fifth of the levels and it often mistook the change from one guest to another: 30 levels were 24% of the gap off on average, and mostly too high. The tests of the method as it's run here weren't blind: the calculation, and our rules for which values count, were refined after results on those cases had been seen, though nothing was fitted to them. With an earlier build of VASP, no larger supercell and the atoms held, a blind test missed our pass mark on 20 donors, whose depths were 0.13 eV from measured ones on average (59% of the mean depth)."}, "values": {"host_band_gap_eV": 0.8, "stable_charges": [1, 0], "transition_levels": [{"charges": "+1/0", "rests_on": "a hydrogen-like model with r²SCAN's band mass", "above_valence_band_eV": 0.8, "below_conduction_band_eV": 0.0, "kind": "shallow donor"}]}}, "DD-RSH-CAM": {"method": {"name": "DD-RSH-CAM supercell at one k-point, with the atoms relaxed from where r²SCAN+rVV10 left them after a search in PBEsol, and corrected for its size, with r²SCAN+rVV10's changes of energy in a larger supercell of 128 atoms at four k-points", "program": "Our DFT code, after the semilocal runs in VASP 6.6.1, with our own scripts for the search, the relaxations and the size correction", "known_error": "As it's run here, 20 levels of single donors were 0.15 eV from measured ones on average, or 50% of their mean depth, and mostly too deep. For impurities of all sorts it missed our pass mark in Ge, since it lacked over a fifth of the levels and it often mistook the change from one guest to another: 30 levels were 23% of the gap off on average, and mostly too high. The tests of the method as it's run here weren't blind: the calculation, and our rules for which values count, were refined after results on those cases had been seen, though nothing was fitted to them. With an earlier build of VASP, no larger supercell and the atoms held, a blind test missed our pass mark on 17 donors, whose depths were 0.19 eV from measured ones on average (79% of the mean depth)."}, "values": {"host_band_gap_eV": 0.59, "stable_charges": [1, 0], "transition_levels": [{"charges": "+1/0", "rests_on": "a hydrogen-like model with r²SCAN's band mass", "above_valence_band_eV": 0.59, "below_conduction_band_eV": 0.0, "kind": "shallow donor"}]}}}, "agreement": "The functionals r²SCAN+rVV10, HSE06 and DD-RSH-CAM agree that this defect can turn positive (a donor level), and that it is stable at a charge of +1 and 0. A level counts here however deep it is, and needn't dope the crystal. The one level that can be compared is (+1/0): r²SCAN+rVV10, HSE06 and DD-RSH-CAM make it shallow by the same hydrogen-like model, and differ by under 1% of the gap. These results aren't independent: the hybrids start from r²SCAN+rVV10's structures and spins, or from each other's, and try no other charge, and r²SCAN+rVV10 takes HSE06's band edges.", "formation_energy_from_the_elements_in_mid_gap": {"about": "The guest comes from its element at 0 K, and any atom that it replaces returns to its own, so no compound limits their chemical potentials. The Fermi level is in the middle of HSE06's gap, and each method has its own lowest charge there. The elements have r²SCAN's structures and magnetic orders in each method, but for weak moments and moves worth under 0.05 eV, and any change that r²SCAN found in a larger supercell is added in each. Unless it's noted otherwise, the r²SCAN and rev-vdW-DF2 values are VASP's, shifted by our DFT code's difference from it on single points in r²SCAN. The HSE06 value comes from the same code and supercells as its levels, with no dispersion forces. The rev-vdW-DF2 value comes from single points in VASP on r²SCAN's structures and spins, at each charge within 0.5 eV of the lowest in r²SCAN. HSE06's and rev-vdW-DF2's formation energies haven't been checked against measurements.", "r²SCAN+rVV10": {"program": "VASP, shifted towards our DFT code", "charge": 1, "energy_eV": 1.9}, "HSE06": {"program": "our DFT code", "charge": 1, "energy_eV": 1.58, "by_charge_with_fermi_level_at_valence_band_top_eV": {"+1": 1.18}}, "rev-vdW-DF2": {"program": "VASP, shifted towards our DFT code", "charge": 1, "energy_eV": 1.8}, "agreement": {"on_the_sign": "they agree", "spread_eV": 0.32, "spread_as_percent_of_the_mean_size": 18}}, "explaining_quantities": {"about": "These are for the first supercell, and the charges that came out stable, except those whose energy is only an estimate. Each functional relaxes from the last one's structure, and stops once it's predicted to gain under 8 meV more (16 in r²SCAN, after its first step), so distances may be a few hundredths of an Å off its own minimum, or still the last one's. One k-point can split bonds that should be equal, by as much as 6% for a soft centre in a narrow gap, and so a splitting of that size doesn't show a real distortion. A guest's move off its site may be false too. Orbitals are Kohn–Sham ones at the supercell's one k-point, which misses the band edges, and count from that functional's own valence-band top with no correction for the cell's charge, so they aren't transition levels. The nearest atoms needn't all be bonded.", "host_band_edges_on_r²SCAN+rVV10's_structure_with_the_mean_potentials_aligned": {"r²SCAN+rVV10": {"valence_band_top_eV": 0.0, "conduction_band_bottom_eV": 0.6}, "HSE06": {"valence_band_top_eV": -0.15, "conduction_band_bottom_eV": 0.66}}, "host_static_permittivity_in_r²SCAN_principal_values": [217.1, 217.1, 217.1], "r²SCAN+rVV10": {"moments_and_shares": "within VASP's atomic spheres", "nearest_atoms_of_the_replaced_atom_Å": {"S": [2.97, 2.97, 2.97, 2.97, 2.97, 2.97]}, "by_charge": {"+1": {"nearest_atoms_Å": {"S": [2.15, 2.18, 2.18, 3.5, 3.51, 3.51]}, "guest_off_its_site_Å": 0.56, "largest_move_of_a_host_atom_Å": 0.59, "the_cell's_moment_μB": 0, "highest_filled_orbital": {"eV": -0.43, "percent_on_the_guest": 3}, "lowest_empty_orbital": {"eV": 0.88, "percent_on_the_guest": 5}}}}, "HSE06": {"moments_and_shares": "Hirshfeld's and Voronoi's, in our DFT code", "nearest_atoms_of_the_replaced_atom_Å": {"S": [2.97, 2.97, 2.97, 2.97, 2.97, 2.97]}, "by_charge": {"+1": {"nearest_atoms_Å": {"S": [2.14, 2.16, 2.16, 3.56, 3.56, 3.56]}, "guest_off_its_site_Å": 0.57, "largest_move_of_a_host_atom_Å": 0.59, "the_cell's_moment_μB": 0, "highest_filled_orbital": {"eV": -0.48, "percent_on_the_guest": 3}, "lowest_empty_orbital": {"eV": 1.16, "percent_on_the_guest": 3}}}}, "DD-RSH-CAM": {"moments_and_shares": "Hirshfeld's and Voronoi's, in our DFT code", "nearest_atoms_of_the_replaced_atom_Å": {"S": [2.97, 2.97, 2.97, 2.97, 2.97, 2.97]}, "by_charge": {"+1": {"nearest_atoms_Å": {"S": [2.14, 2.16, 2.16, 3.55, 3.56, 3.56]}, "guest_off_its_site_Å": 0.58, "largest_move_of_a_host_atom_Å": 0.6, "the_cell's_moment_μB": 0, "highest_filled_orbital": {"eV": -0.53, "percent_on_the_guest": 2}, "lowest_empty_orbital": {"eV": 0.97, "percent_on_the_guest": 3}}}}}, "structure": {"host": {"relaxed_in": "r²SCAN+rVV10", "relaxed_by": "our DFT code", "cell": {"a": 5.942}, "sites": [["Pb", "4a", 0, 0, 0], ["S", "4b", 0.5, 0.5, 0.5]], "starting_structure": "a measured one from the Crystallography Open Database"}, "defect_in_r²SCAN+rVV10": {"supercell_vectors_Å": [[8.913, 0.0, -8.913], [0.0, 8.913, -8.913], [8.913, 8.913, 0.0]], "the_16_nearest_atoms_from_the_guest_by_charge_Å": {"+1": [["S", -0.32, 2.1, -0.32], ["S", -0.28, -0.19, 2.15], ["S", 2.15, -0.19, -0.28], ["S", -0.4, -3.46, -0.4], ["S", -0.37, -0.29, -3.48], ["S", -3.48, -0.29, -0.37], ["Pb", -0.28, 2.8, 2.73], ["Pb", 2.76, -0.26, 2.77], ["Pb", 2.74, 2.8, -0.29], ["Pb", -0.29, -3.27, 2.62], ["Pb", 2.62, -3.27, -0.29], ["Pb", -3.29, -0.28, 2.63], ["Pb", 2.64, -0.27, -3.3], ["Pb", -3.33, 2.65, -0.3], ["Pb", -0.3, 2.64, -3.33], ["Pb", -3.19, -0.28, -3.2]]}}}, "notes": {"on all the methods": ["Charges from +3 to −1 were calculated, in a supercell of 54 atoms whose images lie 12.6 Å apart. There, at one mean-value k-point, away from Γ, VASP relaxed 43 defect structures with PBEsol, and then, with r²SCAN+rVV10, the best at each charge that the defect held. A relaxation stops, often at its first step in the second functional, once it is predicted to gain under 4 meV more in the first or 8 meV in the second (16 after its first step), and that gain is counted. One that runs out of steps may have up to 50 meV left. The size correction (after Kumagai and Oba) uses a static permittivity of over 200. Of the structures in PBEsol, 24 began from random distortions, at charges of +1 and −1, and two of these came to no usable end. Where PBEsol left other forms near the best there, the lowest few were relaxed in r²SCAN+rVV10 too. Last, two in PBEsol began from the best structure of a nearby charge. That stage found no clearly lower state that is counted. Since the first supercell's size can decide between close structures, one more of them, at a charge of −1, was relaxed in r²SCAN+rVV10 in a larger one too. No clearly lower state came of that. Its best at +3 was so far from stable in PBEsol that it was taken no further.", "Only the nearest neighbours are listed, so longer bonds may be left out.", "Every value leaves out spin–orbit coupling, which in r²SCAN+rVV10 narrows the host's gap by 0.48 eV (82%).", "The host was relaxed with its symmetry kept. On a coarser k-mesh that both codes took, VASP's gap with the supercell's PAW files differs from our DFT code's in HSE06 by +0.011 eV (+1.4%), and in DD-RSH-CAM by +0.051 eV (+8.7%). The conduction-band bottom is set by our DFT code's gap, so depths below it from VASP's cells would change by as much against VASP's own.", "DD-RSH-CAM's share of exact exchange comes from the electronic permittivity in r²SCAN, and wasn't made self-consistent. Fitted to the screening in the random-phase approximation on r²SCAN's bands, its inverse range is 1.22 Å⁻¹.", "Spin–orbit coupling closes the host's gap in r²SCAN, or nearly does, and may invert its bands, so that gap's change may understate how far the edges move.", "The search can still miss a lower structure. In 91 settled defects of a random sample, twelve further random starting structures at each charge that they held lowered the least energy at some Fermi level by over 0.1 eV in 11, in r²SCAN's first supercell. The median of those falls was 0.4 eV (17% of the gap), and the largest 1.9 eV. Counting unstable charges too, 27 of 424 states fell by over 0.1 eV. This record's values include no such further random structures.", "To scale any error here, 0.1 eV is 12% of this crystal's gap in HSE06. The tests and other runs of ours that the methods' notes cite mostly used earlier builds of the programs."], "on r²SCAN+rVV10": ["Aligned by the mean electrostatic potential, HSE06's valence-band top lies 0.15 eV below r²SCAN+rVV10's, and its conduction-band bottom 0.06 eV above r²SCAN+rVV10's, whose gap is 0.60 eV with the supercell's settings. Unless it is said below, a deep level stays put while those edges move, so its depth changes by that edge's shift.", "With r²SCAN+rVV10, VASP also relaxed the states that are stable or nearly so in a larger supercell, of 128 atoms whose images lie 16.8 Å apart, and corrected them likewise. That changed their energies by +0.25 eV at +1 and +0.39 eV at −1. In that cell they and the perfect crystal were last relaxed with four k-points in place of one, which by itself changed their energies by up to 0.08 eV. The results include those changes, while the structures are the first cell's. Any other charge takes the change of the nearest one that was repeated. Counting from the valence-band top, the first cell alone gave (+1/0) shallow, under 0.01 eV from the conduction-band bottom by a hydrogen-like model. A still larger cell might move the formation energy by up to as much again, either way.", "The level (+1/0) is shallow: no deeper state of its electron was found by a search that began in PBEsol, and a hydrogen-like model with a calculated band mass of 0.19 free-electron masses binds it by under 0.01 eV. No negative state was found to be stable in the gap (though the crossing (+1/−1) lies only 0.17 eV inside the conduction band).", "At a charge of +1, it has 3 S at 2.15 to 2.18 Å, where Pb had 6 S at 2.97 Å (of which 3 S are now 3.51 Å away), and lies 0.6 Å off the site.", "At a charge of −1 it or the atoms near it can rearrange, but the best such structure that was found misses being stable by 0.35 eV where it comes nearest: it has 3 S at 2.15 to 3.16 Å, where Pb had 6 S at 2.97 Å (of which 3 S are now 3.55 to 4.09 Å away), and lies 1.1 Å off the site, and one S atom has moved 0.8 Å towards the defect's site.", "The chemical potentials rest on energies at 0 K in r²SCAN+rVV10, by our DFT code, of the elements, the host and any competing phases, each relaxed within its symmetry and searched for lower magnetic states in small cells. Those phases were picked from lists of known and predicted crystals by earlier calculations and learned potentials' estimates, so one may have been missed. Unmeasured cells that seem to be only the host with a little of the guest weren't counted.", "The potentials depend on a compound of which our lists have no measured structure. If it isn't really so stable, the defect would usually cost less."], "on HSE06": ["Our DFT code then relaxed the perfect cell and three of the defect's structures in HSE06, on the same lattice but without dispersion forces. The perfect cell's atoms hardly moved. The valence-band top is the perfect cell's highest level, moved by HSE06's step from its k-point to the true top, and the gap of 0.8 eV is HSE06's by our DFT code.", "At each structure's end our DFT code searched for a lower electronic state, with the net spin free. The atoms were held in that search, so it can miss a state that is lower only once they have moved. For the states that count it found none more than 0.03 eV lower.", "With r²SCAN+rVV10, VASP also relaxed the states that are stable or nearly so in a larger supercell, of 128 atoms whose images lie 16.8 Å apart, and corrected them likewise. That changed their energies by +0.25 eV at +1 and +0.39 eV at −1. In that cell they and the perfect crystal were last relaxed with four k-points in place of one, which by itself changed their energies by up to 0.08 eV. HSE06 wasn't run in that cell, and its energies at those charges are given the same changes. Any other charge takes the change of the nearest one that was repeated.", "As the Fermi level rises through the gap, the defect's charge goes from +1 to 0. (+1/0) is shallow: no deeper state of its electron was found, and a hydrogen-like model with a calculated band mass of 0.19 free-electron masses binds it by under 0.01 eV. No negative state was found to be stable in the gap (though the crossing (+1/−1) lies only 0.22 eV inside the conduction band).", "Counting from the valence-band top, the study from r²SCAN+rVV10's energies, in the same gap, has (+1/0) shallow, under 0.01 eV from the conduction-band bottom by a hydrogen-like model.", "At a charge of +1, it has 3 S at 2.15 Å, where Pb had 6 S at 2.97 Å (of which 3 S are now 3.56 Å away), and lies 0.6 Å off the site.", "At a charge of −1 it can rearrange, but the best such structure that was found misses being stable by 0.44 eV where it comes nearest: it has 3 S at 2.15 to 3.17 Å, where Pb had 6 S at 2.97 Å (of which 3 S are now 3.59 to 4.15 Å away), and lies 1.1 Å off the site, and one S atom has moved 0.8 Å towards the defect's site.", "In HSE06 some of the charge is in a band at a charge of 0, so that state is left out.", "The defect's own relaxation in HSE06 gained 0.03 eV at +1 and 0.04 eV at −1.", "These further numbers aren't settled. A state at a charge of 0 isn't counted, since some of the charge is in a band. If it is counted, then by HSE06's own states, at +1, 0 and −1, (+1/0) lies 0.28 eV inside the conduction band. The energy of so spread an electron depends on the cell. At its one k-point, the perfect crystal's lowest empty level lies 0.35 eV above the conduction-band bottom, and the electron gains up to 0.09 eV by exchange with itself.", "A shallow level's depth isn't the hybrid's own, since the model takes the mass and permittivity that the study in r²SCAN used."], "on DD-RSH-CAM": ["Our DFT code then relaxed the perfect cell and three of the defect's structures in DD-RSH-CAM, on the same lattice but without dispersion forces. The perfect cell's atoms hardly moved. The valence-band top is the perfect cell's highest level, moved by DD-RSH-CAM's step from its k-point to the true top, and the gap of 0.6 eV is DD-RSH-CAM's by our DFT code. DD-RSH-CAM's share of exact exchange falls from 100% at short range to 7% at long range, which is the inverse of the crystal's electronic permittivity, and is half way between at 0.4 Å.", "At each structure's end our DFT code searched for a lower electronic state, with the net spin free. The atoms were held in that search, so it can miss a state that is lower only once they have moved. For the states that count it found none more than 0.03 eV lower.", "With r²SCAN+rVV10, VASP also relaxed the states that are stable or nearly so in a larger supercell, of 128 atoms whose images lie 16.8 Å apart, and corrected them likewise. That changed their energies by +0.25 eV at +1 and +0.39 eV at −1. In that cell they and the perfect crystal were last relaxed with four k-points in place of one, which by itself changed their energies by up to 0.08 eV. DD-RSH-CAM wasn't run in that cell, and its energies at those charges are given the same changes. Any other charge takes the change of the nearest one that was repeated.", "As the Fermi level rises through the gap, the defect's charge goes from +1 to 0. (+1/0) is shallow: no deeper state of its electron was found, and a hydrogen-like model with a calculated band mass of 0.19 free-electron masses binds it by under 0.01 eV. No negative state was found to be stable in the gap (though the crossing (+1/−1) lies only 0.30 eV inside the conduction band).", "Counting from the valence-band top, the study from r²SCAN+rVV10's energies, in HSE06's gap of 0.8 eV, has (+1/0) shallow, under 0.01 eV from the conduction-band bottom by a hydrogen-like model.", "At a charge of +1, it has 3 S at 2.15 Å, where Pb had 6 S at 2.97 Å (of which 3 S are now 3.55 Å away), and lies 0.6 Å off the site.", "At a charge of −1 it can rearrange, but the best such structure that was found misses being stable by 0.61 eV where it comes nearest: it has 3 S at 2.14 to 3.14 Å, where Pb had 6 S at 2.97 Å (of which 3 S are now 3.57 to 4.12 Å away), and lies 1.1 Å off the site, and one S atom has moved 0.8 Å towards the defect's site.", "In DD-RSH-CAM some of the charge is in a band at a charge of 0, so that state is left out.", "The defect's own relaxation in DD-RSH-CAM gained 0.02 eV at +1 and 0.03 eV at −1.", "These further numbers aren't settled. A state at a charge of 0 isn't counted, since some of the charge is in a band. If it is counted, then by DD-RSH-CAM's own states, at +1, 0 and −1, (+1/0) lies 0.29 eV inside the conduction band. The energy of so spread an electron depends on the cell. At its one k-point, the perfect crystal's lowest empty level lies 0.37 eV above the conduction-band bottom, and the electron gains up to 0.12 eV by exchange with itself.", "A shallow level's depth isn't the hybrid's own, since the model takes the mass and permittivity that the study in r²SCAN used."]}, "run_times": ["HSE06 single point, with a search for lower states, in our DFT code (54 atoms): 236 s on 8 vCPUs (AMD EPYC).", "HSE06 relaxation, with a search for lower states, in our DFT code, 4 runs (54 atoms): 85 to 814 s each on 8 vCPUs (AMD EPYC, Intel Xeon).", "HSE06 band edges of the host in our DFT code (2 atoms): 5 s on 16 vCPUs (AMD EPYC).", "DD-RSH-CAM single point, with a search for lower states, in our DFT code (54 atoms): 211 s on 8 vCPUs (AMD EPYC).", "DD-RSH-CAM relaxation, with a search for lower states, in our DFT code, 4 runs (54 atoms): 161 to 845 s each on 8 vCPUs (AMD EPYC).", "DD-RSH-CAM band edges of the host in our DFT code (2 atoms): 6 s on 16 vCPUs (AMD EPYC).", "HSE06 single point of a reference in our DFT code, 2 runs (1 to 4 atoms): 9 to 15 s each on 8 vCPUs (AMD EPYC).", "r²SCAN+rVV10 single point, with a search for lower states, in our DFT code, 2 runs (54 atoms): 29 to 42 s each on 8 vCPUs (AMD EPYC, Intel Xeon).", "r²SCAN+rVV10 single point of a reference in our DFT code, 2 runs (1 to 4 atoms): 2 to 6 s each on 8 vCPUs (AMD EPYC, Intel Xeon)."]}